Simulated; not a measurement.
{"series": "Single impacts of Ar at 25 eV on TiN(111), along the normal, aimed at a point 0.1 Å from the highest atom of the first element in the host's formula", "what_changes": "the surface's ending or coverage, and with it the atoms at the aim", "about": "These values are gathered from the members' own records, and the series may have further members that aren't given here. A pair of members is compared in the methods that have both. The methods disagree on it if two put it in opposite orders, each by more than any stated margin, and it's otherwise too close to tell if one is within that margin. Signs are counted likewise. A percentage is null where the mean size is within the margin. Agreement between methods doesn't show that they're right.", "quantities": [{"quantity": "the share of its energy that the projectile takes away, in %", "methods_and_checks": ["Each value is from one trajectory of a neutral atom into a slab at rest, by Born–Oppenheimer dynamics in VASP in the functional that is named. It hasn't been checked against measurements. The periodic cells are small, which can change what leaves and the damage. Such cells were tested against much larger ones with Ar, on a learned potential. Where either cell lost an atom off its top, both lost as many in about 70%. The counts of broken bonds differed by 28% of their mean. Bonds are judged by distance."], "members": [{"member": "TiN(111), with a full layer of F in the places of the next N", "note": "In r²SCAN: The Ar hasn't left by the end, when it's 3.9 Å above the host's top, with 0.9 eV of kinetic energy. It's going up, with 0.9 eV along the normal. Nothing leaves within 162 fs. The computing time ran out before the impact was over, so the slab wasn't relaxed. The run in r²SCAN was stopped early, at 162 fs. Its own record lists a doubt."}, {"member": "TiN(111), with a full layer of NH in the places of the next N", "note": "In r²SCAN: The Ar is reflected, and keeps 3.46 eV (13.8% of its energy). Nothing else leaves within 544 fs. No bond is left broken or new. Its own record lists a doubt.", "r²SCAN": 13.8}, {"member": "TiN(111), with a full layer of O in the places of the next N", "note": "In r²SCAN: The Ar is reflected, and keeps 2.11 eV (8.4% of its energy). Nothing else leaves within 590 fs. No bond is left broken or new. Its own record lists a doubt.", "r²SCAN": 8.4}, {"member": "TiN(111), with a full layer of O in the places of the next N, and H on one O in three", "note": "In r²SCAN: The Ar is reflected, and keeps 2.27 eV (9.1% of its energy). Nothing else leaves within 486 fs. No bond is left broken or new. Its own record lists a doubt.", "r²SCAN": 9.1}]}, {"quantity": "the projectile's greatest depth beneath the top layer of Ti atoms, in Å", "methods_and_checks": ["Each value is from one trajectory of a neutral atom into a slab at rest, by Born–Oppenheimer dynamics in VASP in the functional that is named. It hasn't been checked against measurements. That layer's height is the one above which the slab at rest has about one such atom per 30 Å²."], "members": [{"member": "TiN(111), with a full layer of F in the places of the next N", "note": "Its highest Ti, which is bonded to 3 N and 3 F, lies 0.0 Å above that layer, and its highest atom of any kind 1.2 Å. The run in r²SCAN was stopped early, at 162 fs. Its own record lists a doubt.", "r²SCAN": -1.42}, {"member": "TiN(111), with a full layer of NH in the places of the next N", "note": "Its highest Ti, which is bonded to 6 N, lies 0.0 Å above that layer, and its highest atom of any kind 2.1 Å. Its own record lists a doubt.", "r²SCAN": -1.45}, {"member": "TiN(111), with a full layer of O in the places of the next N", "note": "Its highest Ti, which is bonded to 3 N and 3 O, lies 0.0 Å above that layer, and its highest atom of any kind 0.9 Å. Its own record lists a doubt.", "r²SCAN": -1.38}, {"member": "TiN(111), with a full layer of O in the places of the next N, and H on one O in three", "note": "Its highest Ti, which is bonded to 3 N and 3 O, lies 0.0 Å above that layer, and its highest atom of any kind 2.1 Å. Its own record lists a doubt.", "r²SCAN": -1.41}]}, {"quantity": "the greatest kinetic energy of any of the slab's atoms, in eV", "methods_and_checks": ["Each value is from one trajectory of a neutral atom into a slab at rest, by Born–Oppenheimer dynamics in VASP in the functional that is named. It hasn't been checked against measurements."], "members": [{"member": "TiN(111), with a full layer of F in the places of the next N", "note": "The run in r²SCAN was stopped early, at 162 fs. Its own record lists a doubt.", "r²SCAN": 10.5}, {"member": "TiN(111), with a full layer of NH in the places of the next N", "note": "Its own record lists a doubt.", "r²SCAN": 8.93}, {"member": "TiN(111), with a full layer of O in the places of the next N", "note": "Its own record lists a doubt.", "r²SCAN": 11.95}, {"member": "TiN(111), with a full layer of O in the places of the next N, and H on one O in three", "note": "Its own record lists a doubt.", "r²SCAN": 10.19}]}, {"quantity": "the potential energy at the step with the greatest force on the projectile, in eV", "methods_and_checks": ["Single points in VASP on structures from one r²SCAN trajectory for each member, counted from the slab at rest and the projectile far away. All the methods share those structures, and what an impact leaves is partly chance, so their agreement doesn't make a jump between members a trend. No such energy has been checked against a measurement."], "members": [{"member": "TiN(111), with a full layer of F in the places of the next N", "note": "The run in r²SCAN was stopped early, at 162 fs. Its own record lists a doubt.", "r²SCAN": 14.14, "r²SCAN+rVV10": 13.91, "PBEsol": 13.22, "RPBE": 15.1}, {"member": "TiN(111), with a full layer of NH in the places of the next N", "note": "Its own record lists a doubt.", "r²SCAN": 17.07, "r²SCAN+rVV10": 16.83, "PBEsol": 15.87, "RPBE": 17.88}, {"member": "TiN(111), with a full layer of O in the places of the next N", "note": "Its own record lists a doubt.", "r²SCAN": 15.59, "r²SCAN+rVV10": 15.37, "PBEsol": 14.58, "RPBE": 16.38}, {"member": "TiN(111), with a full layer of O in the places of the next N, and H on one O in three", "note": "Its own record lists a doubt.", "r²SCAN": 15.51, "r²SCAN+rVV10": 15.27, "PBEsol": 14.48, "RPBE": 16.37}], "agreement": {"margin": 0.2, "all methods": {"on_each_member's_sign": {"agree": 4, "disagree": 0}, "on_each_pair's_order": {"agree": 5, "disagree": 0, "too_close_to_tell": 1}}, "r²SCAN+rVV10 against r²SCAN": {"on_each_member's_sign": {"agree": 4, "disagree": 0}, "on_each_pair's_order": {"agree": 5, "disagree": 0, "too_close_to_tell": 1}, "mean_difference": -0.233, "mean_absolute_difference_as_percent_of_the_mean_size": 1.5, "mean_absolute_difference_in_changes_between_members_as_percent_of_their_mean_size": 0.8}, "PBEsol against r²SCAN": {"on_each_member's_sign": {"agree": 4, "disagree": 0}, "on_each_pair's_order": {"agree": 5, "disagree": 0, "too_close_to_tell": 1}, "mean_difference": -1.04, "mean_absolute_difference_as_percent_of_the_mean_size": 6.7, "mean_absolute_difference_in_changes_between_members_as_percent_of_their_mean_size": 9.7}, "RPBE against r²SCAN": {"on_each_member's_sign": {"agree": 4, "disagree": 0}, "on_each_pair's_order": {"agree": 5, "disagree": 0, "too_close_to_tell": 1}, "mean_difference": 0.855, "mean_absolute_difference_as_percent_of_the_mean_size": 5.5, "mean_absolute_difference_in_changes_between_members_as_percent_of_their_mean_size": 6.3}}}]}